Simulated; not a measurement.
{"formula": "MgAg2Ga", "space_group": "P4/mmm", "property": "Bader charges", "method": {"name": "r²SCAN, with Bader's analysis of the density", "program": "our DFT code", "known_error": "In our tests on over 100 crystals, our DFT code's and VASP's mean charges of an element differed by 0.01 e in the median, and by about 0.3 e at most, in perchlorates, where our DFT code's match a calculation with all the electrons."}, "notes": ["A Bader charge is not an oxidation state: in a salt it's usually smaller, and in an alloy it also counts how the atoms share the space.", "Our own script averages the atoms' charges, and gives any maximum of the density on a bond between two like atoms of a non-metal or metalloid to those atoms.", "Electrons between the atoms, as in an electride, count as an atom's unless the density has a maximum there."], "caution": "The crystal's structure or ground state is in some doubt; see the notes after the results.", "structure": {"cell": {"a": 4.228, "c": 3.862}, "sites": [["Mg", "1a", 0, 0, 0], ["Ag", "2e", 0, 0.5, 0.5], ["Ga", "1c", 0.5, 0.5, 0]], "relaxed_in": "r²SCAN", "starting_structure": "a calculated one from the Open Quantum Materials Database"}, "values": {"mean_charges_e": {"Mg": 1.59, "Ag": -0.67, "Ga": -0.25}, "mean_basin_volumes_Å3": {"Mg": 6.0, "Ag": 21.9, "Ga": 19.2}}, "ground_state": {"method": "r²SCAN", "program": "our DFT code", "energy_above_hull_meV_per_atom": 26, "magnetic_order": "none"}, "notes_on_the_results": {"notes": ["The remaining notes are on the crystal's structure and ground state.", "Another structure of this formula, one from the Materials Project in space group Fm-3m, lies 18 meV per atom below the crystal."]}, "run_times": {"this_property": ["Our DFT code, r²SCAN single point with Bader charges (4 atoms, 2,904 k-points): 17 s on 4 vCPUs (Intel Xeon)."]}}